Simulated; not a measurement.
{"formula": "SbSeI", "space_group": "Pnma", "property": "relaxed structure and ground state", "method": {"name": "r²SCAN0", "program": "dft", "in_general": "The crystal is relaxed with density functional theory in a plane-wave PAW code, using r²SCAN0, a hybrid of r²SCAN with a quarter of exact exchange, with spin. DFT starts from a learned potential's guess (PET-MAD or PET-OMat) where that lies near the starting structure, and from the starting structure too where the guess goes far. A few collinear magnetic orders are tried wherever a moment survives, and the relaxation keeps the starting symmetry unless such an order lowers it. All this is at 0 K, for perfectly ordered crystals, without zero-point energy, spin–orbit coupling, a Hubbard U or long-range dispersion forces. Here r²SCAN relaxes each crystal first and searches its magnetic orders. r²SCAN0 then relaxes it again on a coarser k-mesh, and its energy is corrected to the usual mesh by the change that r²SCAN shows between the two. In HSE06, where we tested it, that leaves an error of about 2 meV per atom in an insulator, and up to 20 in a metal. Where both functionals give a crystal no moments and a gap of over 0.15 eV, and r²SCAN shows that the coarser mesh displaces its structure, that is corrected in the same way.", "caveats": ["Spin–orbit coupling, which is left out, may narrow this gap. In our tests on 207 iodides, pooled over methods from PBE and r²SCAN to hybrids and G₀W₀, it took 0.2 eV off the gap in the median, and up to 0.5."]}, "structure": {"cell": {"a": 9.057, "b": 4.154, "c": 10.705}, "sites": [["Sb", "4c", 0.1051, 0.25, 0.1289], ["Se", "4c", 0.3395, 0.25, 0.4593], ["I", "4c", 0.0185, 0.25, 0.681]], "relaxed_in": "r²SCAN0", "starting_structure": "a measured one from the Crystallography Open Database", "before_relaxation": {"space_group": "Pnma", "cell": {"a": 8.698, "b": 4.127, "c": 10.412}, "sites": [["Sb", "4c", 0.1183, 0.25, 0.1285], ["Se", "4c", 0.3346, 0.25, 0.4518], ["I", "4c", 0.0156, 0.25, 0.6735]]}}, "values": {"volume_Å3_per_atom": 33.57, "density_g_per_cm3": 5.4, "formation_energy_eV_per_atom": -0.363, "band_gap_eV": 2.89, "least_direct_gap_eV": 2.93, "magnetic_order": "none"}, "measured": ["Measured at an unlisted temperature: a = 8.698 Å, b = 4.127 Å and c = 10.412 Å (Ibanez et al., Journal of Solid State Chemistry, 1983; COD 1008204). The relaxed volume is 7.8% larger. In the measured cell, the relaxed fractional coordinates put every atom within 0.12 Å of its measured place."], "notes_on_the_results": {"notes": ["Relaxed SbSeI: space group Pnma, 12 atoms in the primitive cell, 33.57 Å³ per atom, 5.40 g/cm³", "Neighbours: Sb has 3 Se (1 at 2.58 and 2 at 2.80 Å) and 2 I at 3.12 Å. Se has 3 Sb (1 at 2.58 and 2 at 2.80 Å). I has 2 Sb at 3.12 Å (84° apart). The shortest Sb–Sb distance is 3.94 Å.", "The strongest bonds, judged by their lengths, form chains, and the shortest contact between those is Se–I at 3.75 Å.", "Formation energy: −0.363 eV per atom, from rhombohedral Sb (space group R-3m), trigonal Se (space group P3_121) and solid I₂ (space group Cmce).", "Magnetism: no moments.", "r²SCAN had relaxed the crystal to 33.88 Å³ per atom.", "Band gap (r²SCAN0): 2.89 eV, indirect, from a point near k = (0.29, 0, 0.21) to the zone-boundary point k = (0.5, 0, 0.5). At their nearest, the two edges' k-points lie 0.22 Å⁻¹ apart. The least direct gap is 2.93 eV, at a point near k = (0.29, 0, 0.37). Spin–orbit coupling, which is left out, may narrow this gap. In our tests on 207 iodides, pooled over methods from PBE and r²SCAN to hybrids and G₀W₀, it took 0.2 eV off the gap in the median, and up to 0.5. On this structure r²SCAN's gap is 1.71 eV, and its least direct gap is 1.75 eV. Here k is in the reciprocal axes of the conventional cell."]}, "run_times": {"this_calculation": ["r²SCAN single point, 3 runs (12 atoms): from 6 s (12 k-points) to 12 s (96 k-points) on 4 vCPUs (AMD EPYC), summing to 30 s.", "r²SCAN relaxation (12 atoms, 36 k-points, 10 steps): 26 s on 4 vCPUs (AMD EPYC).", "r²SCAN relaxation (12 atoms, 96 k-points, 2 steps): 7 s on 16 vCPUs (AMD EPYC).", "r²SCAN0 relaxation (12 atoms, 12 k-points, 6 steps): 57 s on 16 vCPUs (AMD EPYC).", "r²SCAN single point with band energies, 2 runs (12 atoms, 36 k-points): 7 s (bands at 54 k-points) and 10 s (bands at 52 k-points) on 16 vCPUs.", "r²SCAN single point with band energies (12 atoms, 36 k-points, bands at 33 k-points): 13 s on 4 vCPUs (AMD EPYC).", "r²SCAN0 single point with band energies (12 atoms, 32 k-points, bands at 4 k-points): 73 s on 16 vCPUs (AMD EPYC).", "Together these used 46 vCPU-minutes."]}}